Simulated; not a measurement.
{"formula": "Cs3Au2Br", "space_group": "Immm", "property": "band gap", "method": {"name": "HSE06, without phonons or spin–orbit coupling, but for the values that name the coupling", "program": "dft", "known_error": "In our tests on 150 semiconductors to which it gave 1 to 4 eV, HSE06 missed the measured gap by 0.3 eV on average, and was up to about 1 eV too narrow in ionic ones."}, "notes": ["HSE06's band edges were sought on its k-mesh, at points where the ground state's bands lie at or near their edges, and where its own levels pointed to a narrower gap. So a place that symmetry doesn't fix is usually taken from those bands, and is only rough.", "The change that spin–orbit coupling makes to the gap is from HSE06 made self-consistent with it.", "Coordinates of k are in the reciprocal axes of the conventional cell."], "structure": {"cell": {"a": 5.147, "b": 7.288, "c": 15.505}, "sites": [["Cs", "2a", 0, 0, 0], ["Cs", "4i", 0, 0, 0.334], ["Au", "4j", 0.5, 0, 0.1666], ["Br", "2d", 0.5, 0, 0.5]], "relaxed_in": "r²SCAN", "starting_structure": "a calculated one from the Alexandria database"}, "values": {"band_gap_eV": 3.1, "gap_type": "indirect", "valence_top_at": "zone-boundary point k = (0.5, 0.5, 0.5)", "conduction_bottom_at": "near k = (0, 0.55, 0)", "least_direct_gap_eV": 3.23, "least_direct_gap_at": "zone-boundary point k = (0.5, 0.5, 0)", "band_gap_with_spin_orbit_eV": 3.07, "least_direct_gap_with_spin_orbit_eV": 3.19}, "ground_state": {"method": "r²SCAN", "program": "dft", "energy_above_hull_meV_per_atom": 46, "band_gap_eV": 2.93, "band_gap_with_spin_orbit_eV": 2.88, "magnetic_order": "none"}, "run_times": {"this_property": ["HSE06 single point with band energies, 2 runs (6 atoms): 7 s (16 k-points, bands at 2 k-points) and 18 s (48 k-points, bands at 4 k-points) on 16 vCPUs (Intel Xeon).", "HSE06+SOC single point with band energies (6 atoms, 16 k-points, bands at 2 k-points): 34 s on 16 vCPUs (AMD EPYC).", "Together these used 16 vCPU-minutes."]}}